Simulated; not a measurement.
{"formula": "GdSnGe", "space_group": "Cmcm", "property": "Mössbauer parameters", "of": {"nucleus": "119Sn"}, "method": {"name": "r²SCAN", "program": "dft", "known_error": "In our tests its isomer shifts missed 27 measured ones by 0.12 mm/s on average, and its splittings were typically a quarter off, and too large for tin(II)."}, "notes": ["The parameters are for atoms at rest. Velocities are for the γ ray of 23.87 keV. The splitting has the sign of eQVzz, for the excited level's tabulated quadrupole moment Q of −132 mb (Stone, IAEA, INDC(NDS)-0833, 2021).", "The hyperfine field rests on the calculated magnetic order, leaves out its orbital and dipolar parts, and isn't given as a value. At Sb in Pd₂MnSb it was 15% too large (Phys. Rev. C 13, OSTI 7362589).", "The isomer shift is against CaSnO₃ or SnO₂, from the density at the nucleus by a straight line that is fitted to the measured shifts of 27 sites. How well it ranks similar crystals hasn't been tested.", "Spin–orbit coupling is left out, which can move the gradients at and beside Gd and Sn. In our tests it moved some heavy elements' by next to nothing, and Bi's in Bi₂Se₃ by over half.", "The gradients are those of the magnetic state, whose order, uneven filling of the orbitals or slight distortion can give a site a gradient or an asymmetry that the structure's symmetry forbids.", "The remaining notes are on the crystal's structure and ground state.", "r²SCAN can choose the wrong magnetic order in a metal."], "structure": {"cell": {"a": 4.272, "b": 16.996, "c": 4.035}, "sites": [["Gd", "4c", 0, 0.0964, 0.25], ["Sn", "4c", 0, 0.7433, 0.25], ["Ge", "4c", 0, 0.4517, 0.25]], "relaxed_in": "r²SCAN", "starting_structure": "a calculated one from the Materials Project"}, "values": {"sites": {"Sn": {"isomer_shift_mm_per_s": 2.11, "quadrupole_splitting_mm_per_s": 1.57, "Vzz_1e21_V_per_m2": -18.8, "asymmetry": 0.18, "Vzz_axis": "along b", "contact_hyperfine_field_T": null}}}, "ground_state": {"method": "r²SCAN", "program": "dft", "energy_above_hull_meV_per_atom": 0, "magnetic_order": "antiferromagnetic"}, "notes_on_the_results": {"notes": ["At Sn the calculation gives a contact hyperfine field of size 5.2 T.", "By Löwdin's projections, Sn's valence shell holds 1.39 s and 2.69 p electrons, of which the p orbital along the axis of Vzz holds 1.09 electrons, and the two across it 0.80 each on average. These counts move charge from anions to cations, so they compare only between sites with like neighbours, and to about 0.03 electron. In our tests such counts followed large changes of a gradient, but not always those of about 10%. In a few test crystals an s electron was worth about +3.6 mm/s of shift, and a p electron −0.4."]}, "run_times": {"this_property": ["r²SCAN single point with electric field gradients, 2 runs (6 atoms, spin-polarised): 1.7 min (1,200 k-points) and 2.7 min (2,720 k-points) on 16 vCPUs (Intel Xeon).", "r²SCAN single point (6 atoms, 576 k-points, spin-polarised): 2.2 min on 4 vCPUs (AMD EPYC).", "Together these used 79 vCPU-minutes."]}}